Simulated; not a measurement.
{"formula": "Tl2Ag2US4", "space_group": "C2/m", "property": "lattice thermal conductivity", "of": {"temperature_K": 600}, "method": {"name": "the phonons' Boltzmann equation with three-phonon, four-phonon and isotope scattering but none by spins, and wave-like tunnelling between branches, on forces from r²SCAN", "program": "The DFT code, phono3py 4.13 and FourPhonon 1.3, with our own scripts for the force constants", "known_error": "In our tests near 300 K, some in PBEsol, crystals that were too anharmonic for this method or had imaginary modes came out at 0.3 to 4 times the measured value."}, "notes": ["The crystal is taken as perfectly ordered, and any mixing of its elements on one kind of site, as in a solid solution, would usually lower the conductivity, and greatly if their masses differ widely.", "The forces are those of the ferromagnetic state that was calculated, at 0 K. Heat that the spins carry is left out, and so is their scattering of phonons. That scattering would lower the lattice's part, above all where the spins are disordered. In our test at 300 K, MnF₂, MnO and MnTe, and NiO and Fe₂O₃ with a U, came out at 0.7 to 1.4 times their measured conductivities, but Cr₂O₃ at 3.4 times.", "Wavevectors q are in the reciprocal axes of the conventional cell.", "The vibrations are calculated without spin–orbit coupling, which can shift them with such heavy atoms.", "The remaining notes are on the crystal's structure and ground state.", "A partly filled 5f shell has several states in r²SCAN, and a calculation can end in one that is up to 0.1 eV per atom above the lowest, with another gap and another ranking of the magnetic orders.", "The ground state's moments on uranium are the spins alone, without the orbital moments that spin–orbit coupling brings. The real moments on uranium, and their order, may be quite different, or they may vanish.", "r²SCAN puts the filled 5f levels of uranium too high and the empty ones too low, so the real gap may be much wider than r²SCAN's.", "With spin–orbit coupling a gap in r²SCAN is usually too narrow, so it needn't be nearer the real one than the gap without.", "r²SCAN can choose the wrong magnetic order, or give one to a crystal that really has none."], "caution": "Some of these results are doubtful; see the notes after them.", "values": {"conductivity_W_per_m_K": null}, "structure": {"cell": {"a": 14.103, "b": 4.184, "c": 9.482, "beta": 127.77}, "sites": [["Tl", "4i", 0.3795, 0, 0.2767], ["Ag", "4i", 0.3015, 0, 0.6313], ["U", "2a", 0, 0, 0], ["S", "4i", 0.0753, 0, 0.3402], ["S", "4i", 0.349, 0, 0.9366]], "relaxed_in": "r²SCAN", "starting_structure": "a calculated one, made by putting other elements into a structure from the Materials Project or the Crystallography Open Database and relaxing it with the learned potential PET-OMat"}, "ground_state": {"method": "r²SCAN", "program": "dft", "energy_above_hull_meV_per_atom": 0, "magnetic_order": "ferromagnetic", "kind_of_order_is_decided_in_this_method": false}, "notes_on_the_results": {"notes": ["The conductivity isn't settled, since in displacements as large as thermal motion's at 600 K the cubic forces are 34.4% of the harmonic ones, and we trust force constants of the lattice at rest only up to 30%. The fitted force constants give no imaginary phonon.", "Its phonons' widths are on average 17.3% of their frequencies, counting none as over 100%, where we trust this perturbation theory only up to 8%. Without four-phonon scattering, whose calculated rates are unsure once they are so high, the mean width would be 10.4%. The solution itself came to 0.32 W/(m K), as a mean over directions. That and the figures below may be far off, and count as no values. In our tests, crystals that were too anharmonic mostly came out at 0.4 to 0.9 times their measured conductivities, but CuI at 4 times. The force constants were fitted to the forces in 158 randomly displaced supercells, with Born charges found by perturbation theory with PBEsol+U, on the crystal as relaxed in that, with a U of 4 eV on uranium.", "By direction, the solution came to 0.24 W/(m K) along a, 0.35 along b and 0.29 along c, and its principal values are 0.23, 0.35 and 0.36. The lowest lies 10° from a.", "The heat capacity is 1.67 MJ/(m³ K). In displacements as large as classical thermal motion's, the cubic forces are 34% of the harmonic ones. The strongest bonds set that figure, which says little of a loosely held atom. Over all the modes, most of which carry little heat, the phonons' widths are on average 17.3% of their frequencies, and would be 10.4% without four-phonon scattering. Four-phonon collisions make 34% of the scattering of those that carry the heat.", "Half of the heat is carried by phonons below 26 cm⁻¹, and nine tenths below 187, in a spectrum that reaches 281 and whose widest gap runs from 117 to 163. Half is carried by free paths of over 1.2 nm, in modes that hold 2.0% of the heat capacity. Half is carried by phonons that are faster than 1.1 km/s, and half by those that live longer than 1.3 ps. These medians follow whichever modes still carry the heat, so more scattering can raise them.", "By frequency, in steps of 25 cm⁻¹ from zero, the shares of the heat are 48, 18, 10, 8, 4, 0, 1, 5 and 4%, with 3% above 225. By branch, counted from the lowest at each wavevector, the first 6 carry 20, 21, 13, 4, 2 and 3%, and the other 21 together 37%.", "These are the 8 modes with the largest shares of the heat on this mesh of 1,050 wavevectors, each with its number of equivalent wavevectors, its frequency, speed and lifetime, and their joint share: branch 3 at q = (1/5, 0, 0), ×2, 18 cm⁻¹, 2.9 km/s, 9.4 ps, 3.8%; branch 2 at q = (1/5, 1/15, 0), ×4, 12 cm⁻¹, 1.5 km/s, 18 ps, 3.2%; branch 3 at q = (0, 0, 1/7), ×2, 18 cm⁻¹, 2.6 km/s, 7.3 ps, 2.4%; branch 1 at q = (1/5, 0, −1/7), ×2, 8 cm⁻¹, 1.4 km/s, 22 ps, 2.0%; branch 2 at q = (0, 1/15, 1/7), ×4, 13 cm⁻¹, 1.4 km/s, 12 ps, 2.0%; branch 3 at q = (1/5, 0, −1/7), ×2, 11 cm⁻¹, 1.9 km/s, 10 ps, 1.7%; branch 1 at q = (1/5, 0, 0), ×2, 9 cm⁻¹, 1.4 km/s, 17 ps, 1.6%; branch 2 at q = (1/5, 1/15, −1/7), ×4, 12 cm⁻¹, 1.5 km/s, 8.0 ps, 1.5%. The modes nearest Γ also stand for the longer waves that the mesh misses, so their shares, and those of the lowest frequencies, depend on the mesh. The four-phonon rates are sampled at random, so the lifetime and share of a mode that is scattered mostly that way can be far off.", "It would be 31% higher without four-phonon scattering, the same with one isotope of each element, and the same by relaxation times, which treat every collision as resisting the flow. Tunnelling between modes gives 55% of it, or 0.18 W/(m K), which is left out of the shares of the heat above. Our own correction for the longest sound waves, which phono3py's mesh samples poorly, gives 5% of the conductivity. In grains of 100 nm, whose walls scatter every phonon, it is 0.31 W/(m K), or 97% as much. That includes 0.18 W/(m K) of tunnelling, which was calculated again with the walls' scattering added to the modes' widths. Of the heat in those grains, tunnelling aside, half is carried below 29 cm⁻¹ and nine tenths below 190, and the lowest three branches carry 51%. With tunnelling, the conductivity within such a grain is 0.23 W/(m K) along a, 0.35 along b and 0.29 along c. Tunnelling isn't calculated again for the mean values without four-phonon scattering and with one isotope of each element, but is held at 0.18 W/(m K).", "By the fitted force constants, the lowest optical mode at Γ is 24 cm⁻¹, moving the atoms mostly along b, with 99% of its kinetic energy on Tl; and the lowest mode of the waves that double the cell, at q = (0, 0, 1/2), is 14 cm⁻¹, moving the atoms mostly along a, with 55% of its kinetic energy on Tl, 21% on U and 17% on Ag. Under 40 cm⁻¹ the fit can be off by tens of cm⁻¹, and can hide a weak instability. A mode can be low because its atoms are heavy, so these shares needn't show which atom is held most loosely.", "At 600 K its phonons are strongly damped. Heat then also shifts their frequencies, which is left out, and can change the value by a third or more.", "Its stability wasn't tested further by a spectrum from frozen waves.", "The remaining notes are on the crystal's structure and ground state.", "The magnetic order is undecided, since the lowest states are too close to rank with confidence.", "The magnetic order is in doubt, since the runs that ranked the orders may have filled the orbitals differently."]}, "run_times": {"this_property": ["Drawing of randomly displaced supercells: 2 s on 4 vCPUs (AMD EPYC).", "r²SCAN single point, 162 runs (spin-polarised): from 26 s (27 atoms, 2×2×2 k-mesh) to 6.7 min (45 atoms, 24 k-points) on 16 vCPUs, summing to 7.2 h.", "PBEsol+U single point, 4 runs (9 atoms, spin-polarised): from 4 s (24 k-points, light settings) to 2.8 min (48 k-points) on 4 vCPUs, summing to 3.5 min.", "PBEsol+U single point (9 atoms, 192 k-points, spin-polarised): 80 s on 16 vCPUs (Intel Xeon).", "PBEsol+U search for the lowest filling of the orbitals, 2 runs (9 atoms, spin-polarised, light settings): 14 s (16 k-points) and 4.3 min (24 k-points) on 4 vCPUs (Intel Xeon).", "PBEsol+U relaxation (9 atoms, 48 k-points, spin-polarised, 15 steps): 10 min on 4 vCPUs (Intel Xeon).", "PBEsol+U relaxation, 2 runs (9 atoms, spin-polarised): 64 s (84 k-points, 7 steps) and 3.1 min (192 k-points, 2 steps) on 16 vCPUs.", "PBEsol+U single point with band energies, 2 runs (9 atoms, 192 k-points, spin-polarised): 22 s (bands at 29 k-points) and 78 s (bands at 346 k-points) on 16 vCPUs.", "PBEsol+U DFPT permittivity and Born charges with their ground state (9 atoms, 120 k-points, 144-point k-mesh for the field's response in a reduced basis, 3,072-point k-mesh for the sum of the electric susceptibility, spin-polarised): 7.6 min on 16 vCPUs (AMD EPYC).", "phono3py and FourPhonon, phonon Boltzmann transport with three-phonon scattering and randomly sampled four-phonon processes, after a fit of force constants to given forces (9 atoms, 1,050 three-phonon q-points): 4.4 min on 16 vCPUs (AMD EPYC).", "Together these used 121 vCPU-hours."]}}